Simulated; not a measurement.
{"formula": "TaV2B6", "space_group": "P6/mmm", "property": "orbital make-up of the electronic states", "method": {"name": "r²SCAN, with Löwdin's projections of the states", "program": "our DFT code", "known_error": "In our tests on 61 crystals, our DFT code and VASP agreed within 0.05 eV on a centre and 1 point on a share nine times in ten, but another choice of orbitals often changes a share by 10 to 60% of itself, and typically moves a centre by 0.1 eV, or by 0.3 for an early metal's d and 0.7 for a metal's p."}, "notes": ["Our DFT code projects the states on free atoms' orbitals, made orthogonal by Löwdin's method, and our own script averages over energy, so counts and shares are approximate.", "A shell's centre is the mean energy of the middle 80% of its filled states, over all its element's atoms, and its marks are the means around their 10% and 90% points. Its count includes its share of the bonds, so a formally empty shell has one too.", "Energies are from the Fermi level, and states are counted down to −17 eV. A shell may have gaps between its marks, so its centre is a mean and needn't be a level. Weight in a distant band can pull a mark far out, and the centre too.", "Densities of states are of both spins, and are converged to about 5%, except beside narrow peaks and in dips. Those at the Fermi level are averaged over about 0.1 eV, so beside a steep edge they take in its tail.", "The rest of the states lies in shells that aren't named, such as most elements' outer s, or in no orbital, as between the atoms. Most metals' empty p shells aren't projected on, so their neighbours' counts and shares take in part of that weight.", "These states are calculated without spin–orbit coupling, which would split Ta 5d."], "values": {"filled_shells": {"Ta 5d": {"electrons_per_atom": 4.0, "centre_eV": -5.24, "lower_mark_eV": -10.9, "upper_mark_eV": -1.4}, "V 3d": {"electrons_per_atom": 3.9, "centre_eV": -3.22, "lower_mark_eV": -7.8, "upper_mark_eV": -0.4}, "B 2p": {"electrons_per_atom": 2.6, "centre_eV": -6.43, "lower_mark_eV": -11.3, "upper_mark_eV": -3.5}}, "states_at_the_fermi_level_per_eV_per_atom": 0.42, "mean_states_per_eV_per_atom_in_ranges_from_the_fermi_level": {"−1.5 to 0 eV": 0.23, "−0.3 to 0 eV": 0.34, "0 to 0.3 eV": 0.44, "0 to 1.5 eV": 0.59}, "shares_at_the_fermi_level_percent": {"V 3d": 74, "B 2p": 14, "Ta 5d": 10, "the rest": 2}, "states_at_the_fermi_level_per_eV_per_atom_of_its_element": {"Ta 5d": 0.37, "V 3d": 1.4, "B 2p": 0.089}}, "structure": {"cell": {"a": 5.24, "c": 3.133}, "sites": [["Ta", "1a", 0, 0, 0], ["V", "2c", "1/3", "2/3", 0], ["B", "6k", 0.3375, 0, 0.5]], "relaxed_in": "r²SCAN", "starting_structure": "a calculated one from the Alexandria database"}, "ground_state": {"method": "r²SCAN", "program": "our DFT code", "energy_above_hull_meV_per_atom": 37, "magnetic_order": "none"}, "notes_on_the_results": {"notes": ["Within 1.5 eV of the Fermi level the density of states, per eV and atom and averaged over about 0.1 eV, is highest (0.78) at +0.75 eV. It stays above half of that from −0.08 to +1.48 eV. Within 1.5 eV of the Fermi level it is lowest (0.082) at the lower end of that range."]}, "run_times": {"this_property": ["Our DFT code, r²SCAN single point with density of states (9 atoms, 704 k-points, 4,725-point k-mesh for the density of states): 32 s on 4 vCPUs (Intel Xeon)."]}}